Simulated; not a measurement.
{"formula": "RbMnTiCl6", "space_group": "C2/c", "property": "orbital make-up of the electronic states", "method": {"name": "r²SCAN+U+rVV10 (U = 1.7 eV on Mn and 1.4 eV on Ti), with Löwdin's projections of the states", "program": "our DFT code", "known_error": "In our tests on eleven compounds of Cr to Ni, VASP's U, which acts on other orbitals than our DFT code's, gave the d states 1 to 9 points more of the valence edge, in one made the lowest empty state another band's, and moved the d states' centre up by up to 0.4 eV and the anion's p down by up to 0.6 in the five where those were compared, while another choice of orbitals often changes a share by 10 to 60% of itself."}, "notes": ["Our DFT code projects the states on free atoms' orbitals, made orthogonal by Löwdin's method, and our own script averages over energy, so counts and shares are approximate.", "A shell's centre is the mean energy of the middle 80% of its filled states, over all its element's atoms, and its marks are the means around their 10% and 90% points. Its count includes its share of the bonds, so a formally empty shell has one too.", "Energies are from the valence-band top, and states are counted down to −12 eV, or −17 for Rb 4p, Ti 3d and Cl 3p. A shell may have gaps between its marks, so its centre is a mean and needn't be a level. Weight in a distant band can pull a mark far out, and the centre too.", "The U lowers the filled states of the shell that it acts on and raises the empty ones, so these figures depend on its size.", "The shares of the highest filled and the lowest empty state are means over any states that are degenerate with them. Those within 0.3 eV can differ, since a flatter band nearby can outweigh that state.", "The rest of the states lies in shells that aren't named, such as most elements' outer s, or in no orbital, as between the atoms. Most metals' empty p shells aren't projected on, so their neighbours' counts and shares take in part of that weight.", "These states are calculated without spin–orbit coupling, which would split Rb 4p.", "The remaining notes are on the crystal's structure and ground state.", "The crystal's structure is within 0.1 Å of space group P-31c.", "In our tests on five chlorides and bromides, the gap in r²SCAN with a U was up to 1.5 eV too narrow.", "r²SCAN+U+rVV10 can choose the wrong magnetic order, or give one to a crystal that really has none.", "With a U, an order of the d orbitals can distort a crystal far more than it really does."], "caution": "The crystal's structure or ground state is in some doubt; see the notes after the results.", "values": {"filled_shells": {"Rb 4p": {"electrons_per_atom": 6.0, "centre_eV": -10.02, "lower_mark_eV": -10.1, "upper_mark_eV": -10.0}, "Mn 3d": {"electrons_per_atom": 5.2, "centre_eV": -3.42, "lower_mark_eV": -4.7, "upper_mark_eV": -1.3}, "Ti 3d": {"electrons_per_atom": 2.4, "centre_eV": -2.56, "lower_mark_eV": null, "upper_mark_eV": -0.1}, "Cl 3p": {"electrons_per_atom": 5.6, "centre_eV": -3.12, "lower_mark_eV": -4.6, "upper_mark_eV": -1.9}}, "shares_within_0.3_eV_of_the_valence_band_top_percent": {"Ti 3d": 73, "Cl 3p": 23, "Mn 3d": 2, "the rest": 2}, "shares_within_0.3_eV_of_the_conduction_band_bottom_percent": {"Ti 3d": 87, "Cl 3p": 10, "the rest": 3}, "shares_of_the_highest_filled_state_percent": {"Ti 3d": 70, "Cl 3p": 26, "Mn 3d": 2, "the rest": 1}, "shares_of_the_lowest_empty_state_percent": {"Ti 3d": 86, "Cl 3p": 9, "the rest": 4}, "other_spins_edge_below_the_valence_band_top_eV": 1.92, "other_spins_edge_above_the_conduction_band_bottom_eV": 0.66, "top_and_bottom_have_opposite_spins": false}, "structure": {"cell": {"a": 6.483, "b": 11.2, "c": 14.295, "beta": 90.27}, "sites": [["Rb", "4a", 0, 0, 0], ["Mn", "4e", 0, 0.3297, 0.25], ["Ti", "4e", 0, 0.6663, 0.25], ["Cl", "8f", 0.1299, 0.4957, 0.8477], ["Cl", "8f", 0.1763, 0.1884, 0.8481], ["Cl", "8f", 0.195, 0.1838, 0.3506]], "relaxed_in": "r²SCAN+U+rVV10 (U = 1.7 eV on Mn and 1.4 eV on Ti)", "starting_structure": "a calculated one from the Alexandria database"}, "ground_state": {"method": "r²SCAN+U+rVV10", "program": "our DFT code", "energy_above_hull_meV_per_atom": 22, "magnetic_order": "ferromagnetic", "kind_of_order_is_decided_in_this_method": false}, "notes_on_the_results": {"notes": ["Part of Ti 3d lies far down, among the s bands, which pull its lower mark down to −7.4 eV, so that isn't given as a value.", "The highest energy at which Rb 4p holds most of the states is −9.96 eV, and the next band begins 4.75 eV above that.", "The remaining notes are on the crystal's structure and ground state.", "The crystal's relaxation began in space group P-31c with 18 atoms in the primitive cell, and didn't keep that symmetry.", "The magnetic order is undecided, since the lowest states are too close to rank with confidence.", "The electrons with a U may settle in several states, and this is the lowest that a search found in this cell."]}, "run_times": {"this_property": ["Our DFT code, r²SCAN+U+rVV10 single point with density of states (18 atoms, 75 k-points, 400-point k-mesh for the density of states, spin-polarised): 2.8 min on 16 vCPUs (Intel Xeon)."]}}